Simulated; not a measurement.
{"formula": "Ca3Ru2O7", "space_group": "Cmc2_1", "property": "effective masses", "method": {"name": "HSE06 without spin–orbit coupling or phonons, as the bare bands' conductivity masses, averaged over each edge's carriers at 300 K", "program": "dft"}, "notes": ["Coordinates of k are in the reciprocal axes of the conventional cell.", "The remaining notes are on the crystal's structure and ground state.", "Without a U, r²SCAN can turn an insulating oxide or halide with moments into a metal.", "r²SCAN can give a metal moments that are too large, or that the real one lacks, and can choose the wrong order."], "caution": "Some of these results are doubtful; see the notes after them.", "values": {"electron_mass_mₑ": 2.0, "electron_mass_in_the_lightest_direction_mₑ": 1.6, "electron_mass_in_the_heaviest_direction_mₑ": 2.9, "electron_density_of_states_mass_mₑ": 1.2, "effective_density_of_conduction_states_at_300_K_per_cm3": 3.5e+19, "hole_mass_mₑ": 3.4, "hole_mass_in_the_lightest_direction_mₑ": 1.6, "hole_mass_in_the_heaviest_direction_mₑ": 44, "hole_density_of_states_mass_mₑ": 3.6, "effective_density_of_valence_states_at_300_K_per_cm3": 1.7e+20}, "structure": {"cell": {"a": 19.456, "b": 5.373, "c": 5.548}, "sites": [["Ca", "4a", 0, 0.2339, 0], ["Ca", "8b", 0.1883, 0.2431, 0.1151], ["Ru", "8b", 0.0988, 0.2525, 0.5595], ["O", "4a", 0, 0.3379, 0.5803], ["O", "8b", 0.0806, 0.052, 0.26], ["O", "8b", 0.1169, 0.4503, 0.8541], ["O", "8b", 0.1986, 0.1795, 0.5381]], "relaxed_in": "r²SCAN", "starting_structure": "a calculated one from the Materials Project"}, "ground_state": {"method": "r²SCAN", "program": "dft", "energy_above_hull_meV_per_atom": 7, "magnetic_order": "ferromagnetic", "kind_of_order_is_decided_in_this_method": false}, "notes_on_the_results": {"notes": ["Electrons at 300 K, from the DFT code's levels in HSE06, without spin–orbit coupling, which isn't set up here for magnets. The sums are on a k-mesh of 3,072 points, which is filled where there are carriers. HSE06's levels were found at 160 distinct points, and give a gap of 0.52 eV. The electrons lie in one valley at Γ.", "Over all their valleys, the conductivity mass is 1.62 mₑ along b, 1.91 along c and 2.87 along a, with a harmonic mean of 2.01. The density-of-states mass is 1.25 mₑ, and so the complexity factor is 0.5, which is that mass over the conductivity mass's harmonic mean in all three directions, both unrounded, to the power 3/2. Among the calculated states within 0.1 eV of the edge, the next band of its spin lies at least 0.72 eV higher at the same wavevector.", "The electrons' edge is of the minority spin. The density-of-states mass is that of one band with both spins which would hold as many carriers. The masses are averaged over any magnetic domains, with the moments held in their order, which a real crystal may have lost at 300 K.", "Holes at 300 K, from the DFT code's levels in HSE06, without spin–orbit coupling, which isn't set up here for magnets. The sums are on a k-mesh of 3,072 points, which is filled where there are carriers. HSE06's levels were found at 694 distinct points, and give a gap of 0.51 eV. The holes lie in two valleys near k = (1, 0, 0.34).", "Over all their valleys, the conductivity mass is 1.62 mₑ along c, 4.11 along b and 43.8 along a, with a harmonic mean of 3.39. The density-of-states mass is 3.64 mₑ, and so the complexity factor is 1.1, which is that mass over the conductivity mass's harmonic mean in all three directions, both unrounded, to the power 3/2. Among the calculated states within 0.1 eV of the edge, the next band of its spin lies at least 0.05 eV lower at the same wavevector.", "The holes' edge is of the minority spin. The density-of-states mass is that of one band with both spins which would hold as many carriers. The masses are averaged over any magnetic domains, with the moments held in their order, which a real crystal may have lost at 300 K.", "These values aren't quite converged: between two k-meshes the masses differ by up to 6%, and the complexity factors by up to 6%.", "HSE06 can hold up moments and open a false gap in a compound of a 4d or 5d metal that is really a metal, as many ruthenates and molybdates are.", "Real carriers in bands so narrow often hop as small polarons, which are left out.", "The remaining notes are on the crystal's structure and ground state.", "Learned potentials relaxed some other structures of this formula and put them higher, and DFT didn't calculate them, so one may still be lower.", "The magnetic order is undecided, since the lowest states are too close to rank with confidence.", "The ground state leaves out spin–orbit coupling, which is strong on Ru, and can change or remove the moments, and with them the order and any gap."], "on_the_method": {"known_error": "We have no test on magnets or on bands so narrow or on so narrow a gap, and in our tests on 15 crystals without moments and with gaps over 1 eV, HSE06's electron masses were typically 10% from the measured ones, while holes' are less sure."}}, "run_times": {"this_property": ["HSE06 single point with band energies, 118 runs (24 atoms, 75 k-points, spin-polarised): from 28 min (bands at 6 k-points) to 2.0 h (bands at 8 k-points) on 16 vCPUs, summing to 95 h.", "HSE06 single point with band energies (24 atoms, 75 k-points, bands at 10 k-points, spin-polarised): 7.4 min on 32 vCPUs (AMD EPYC).", "PBEsol+U single point, 6 runs (24 atoms, 15 k-points, spin-polarised): 23 to 47 s each on 4 vCPUs, summing to 3.5 min.", "PBEsol+U search for the lowest filling of the orbitals (24 atoms, 15 k-points, spin-polarised, light settings): 6.9 min on 4 vCPUs (AMD EPYC).", "Together these used 1530 vCPU-hours."]}}